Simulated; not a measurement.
{"formula": "Tl3FeCl5", "space_group": "I422", "property": "band gap", "method": {"name": "HSE06, without phonons or spin–orbit coupling, but for the values that name the coupling", "program": "dft", "known_error": "In our tests on 44 magnetic insulators of 3d metals, HSE06 missed the measured gap, mostly an edge of absorption, by 0.7 eV on average, and was usually too wide."}, "notes": ["Excitations within a partly filled d shell can absorb light far below this gap.", "That is with the moments along c, and is only an estimate, since a magnet's band edges may be other states in the two methods.", "Coordinates of k are in the reciprocal axes of the conventional cell.", "The remaining notes are on the crystal's structure and ground state.", "r²SCAN+U+rVV10 can choose the wrong magnetic order, or give one to a crystal that really has none.", "With a U, an order of the d orbitals can distort a crystal far more than it really does."], "values": {"band_gap_eV": 3.36, "gap_type": "indirect", "valence_top_at": "Γ", "conduction_bottom_at": "zone-boundary point k = (0, 0, 1)", "least_direct_gap_eV": 3.41, "least_direct_gap_at": "zone-boundary point k = (0, 0, 1)", "band_gap_with_spin_orbit_eV": 3.31, "sizes_of_the_largest_moments_within_atomic_spheres_μB": {"Fe": 3.48}}, "structure": {"cell": {"a": 8.203, "c": 14.691}, "sites": [["Tl", "2a", 0, 0, 0], ["Tl", "2b", 0, 0, 0.5], ["Tl", "8j", 0.155, 0.655, 0.25], ["Fe", "4c", 0, 0.5, 0], ["Cl", "4e", 0, 0, 0.26], ["Cl", "16k", 0.152, 0.3368, 0.0961]], "relaxed_in": "r²SCAN+U+rVV10 (U = 2.5 eV on Fe)", "starting_structure": "a calculated one from the Materials Project"}, "ground_state": {"method": "r²SCAN+U+rVV10", "program": "dft", "energy_above_hull_meV_per_atom": 27, "band_gap_eV": 2.84, "band_gap_with_spin_orbit_eV": 2.79, "magnetic_order": "antiferromagnetic"}, "notes_on_the_results": {"notes": ["The gap with spin–orbit coupling is HSE06's, less the 0.05 eV that the coupling takes from the gap in r²SCAN+U+rVV10 on this structure.", "The remaining notes are on the crystal's structure and ground state.", "The crystal's relaxation began in space group I4/mcm with 18 atoms in the primitive cell, and didn't keep that symmetry."]}, "run_times": {"this_property": ["HSE06 single point with band energies (18 atoms, 16 k-points, bands at 4 k-points, spin-polarised): 2.2 min on 16 vCPUs (AMD EPYC)."]}}